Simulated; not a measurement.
{"subject": "A step of wet etching: the Si–Si bond of Si(SiH₃)(OH)₂–SiH₃, attacked in water by water, with 2 further water molecules", "context": "The cluster is a free molecule that stands for one site of silicon, with no lattice to hold it. The etchant is met in rinses and every aqueous bath. Clusters and etchants are crossed systematically, so this needn't be a workable etch, and one step's rate isn't a film's etch rate.", "cluster_smiles": "O[Si:1](O)([SiH3])[SiH3:2]", "etchant_smiles": "[OH2:3]", "numbered_atoms": "1 is the centre, 2 leaves it, and 3 or an atom like it attacks. Protons on N, O, S and halogens are free to move, so the names are of the starting forms.", "total_charge": 0, "method": {"search": "A learned potential (OrbMol-v2), with a correction for the solvent that we fitted to DFT, searched at random for the complexes, intermediates and saddles, with protons passing directly or by way of the other molecules. It kept only paths on which the named etchant breaks the named bond, though a water may bind the centre too, and which leave the cluster's other bonds whole. So an attack by another of the molecules, on another bond or on a capping group may be faster. Most of that search ran on a quicker network that we taught to copy the potential, which then refined the lowest. All structures are closed shells, so no path by way of radicals, or of the solid's own electrons and holes, was searched.", "structures_and_vibrations": "B3LYP-D4 in PySCF, in a C-PCM continuum of water with SMD's radii (but at least 2 Å for metals), then converged the lowest candidates, followed each saddle downhill to both its ends by relaxations in short steps, and gave the vibrations, by differences of its forces. Its basis is def2-SVP on H to F, and def2-TZVP on heavier atoms without the main groups' f functions, with diffuse functions on N, chalcogens and halogens. Every structure, vibration and energy here is from DFT or beyond. ", "energies": "Final energies are single points by PySCF, in the def2-TZVPD basis with density fitting, in SMD's continuum of water at 25 °C, with SMD18's radii for Br and I and at least 2 Å for each metal. Elements past Kr have def2's scalar-relativistic core potentials, and there is no other relativity, no spin–orbit coupling and no counterpoise correction. The second continuum is C-PCM, with 1.2 times the van der Waals radii (1.32 Å for H, and at least 2.4 Å for metals) and no surface tensions. The values in a vacuum are on the same structures. There most ions with two or more negative charges don't bind their last electrons, which only the basis holds in. CCSD(T) is a composite estimate of its basis limit in a vacuum, with ωB97M-V's solvation energy added: Hartree–Fock in quadruple zeta, MP2's correlation extrapolated from triple and quadruple zeta (both by PySCF), and Psi4's DLPNO-CCSD(T) less its local MP2 in triple zeta, with its normal cut-offs, but for a tight one on pairs and looser ones on triples. The bases are jun-cc-pV(n+d)Z for H, B to F and Al to Cl, cc-pwCVnZ for the d block, and aug-cc-pwCVnZ less its highest diffuse shell for the heavier p block, with core potentials from Cu on. The d block's outer cores and the heavier p block's d shells are correlated, and other cores are frozen. On 14 small reactions of ours, the local approximation was 0.014 eV (0.6% of their mean size) from canonical CCSD(T) on average, and at most 0.04 eV (3%), and bound every complex a little too weakly.", "charges_and_bond_orders": "Charges, Wiberg's bond orders (both in intrinsic atomic orbitals) and frontier levels are ωB97M-V's in SMD. Atoms are numbered by their lines in that point's own structure, and angles are in degrees.", "free_energies": "A free energy adds to each method's energy the zero-point and thermal terms of a rigid rotor and harmonic oscillator, with Grimme's free-rotor entropy for soft modes, at 1 mol/L. Each state is the lowest arrangement that was found for it, with no symmetry number or entropy of conformers, so values are for one bond. Changes of conformer and of hydrogen bonds, the moves of protons away from an intermediate's centre or within the reactants' and products' complexes, and a metal's uptake of water are all taken to be fast.", "barriers_and_rates": "The barrier is the largest rise in free energy along the path, from the separate reactants, their complex, or any intermediate that is reached before that rise's top. B3LYP-D4, with estimated thermal terms, judges which minima off the path are so reached. But where such a minimum seemed deep enough to raise the barrier, and its way in lay within about 30 kJ/mol of that top, ωB97M-V at 25 °C settles it for all methods. Every method's barrier is along the path that is lowest by ωB97M-V, which needn't be its own lowest. Rates are Eyring's, with no tunnelling or recrossing. The continuum is that of pure water at 25 °C at every temperature, which is a rough stand-in for a hot or concentrated bath, and its own entropy is counted in the energy. Bringing molecules together costs a gas's entropy here, so a barrier from the separate reactants probably grows too fast with temperature, by roughly 15 kJ/mol in 100 K, and these rates give no reliable activation energy."}, "known_errors": "These calculations missed their check against measurements, in every method. On 31 measured rates of molecules in water, ωB97M-V's barriers are 13 kJ/mol (17%) off on average, which is over a hundredfold in rate. It orders 49 of 53 clearly different pairs of molecules' rates rightly, but its differences are about as far off as the measured ones are large. Against 19 etch rates of Si, Ge and their compounds, each taken as one site's barrier, it's 27 kJ/mol (30%) off, and orders only 16 of 21 clear pairs rightly, so it doesn't predict selectivities. Its 22 activation energies are 30 kJ/mol (51%) too low on average. No molecule tested an oxidation, fluoride's attack on Si, or any bond of Si or Ge but Si–O, and nothing tested HfO₂, ZrO₂, a low-k film or any III–V compound but AlN. For Si–Si and Si–H bonds, ωB97M-V's barriers are 4 kJ/mol (5%) off on average against five etch rates of silicon, in baths with no oxidant. In our own tests, three new searches in place of the one, with an earlier and less thorough way of following them up, moved 102 barriers by 4 kJ/mol (6%) on average, 13 of them by over 10, and by at most 26. Converging and vibrating the structures again in a triple-zeta basis on every atom moved 21 smaller cases' barriers by 1.2 kJ/mol (1.4%) on average, and by at most 4. The forces leave out the grid's response. Adding it, on a finer grid, moved 34 structures' free energies by 0.3 kJ/mol on average (0.4% of a typical barrier), and by at most 3.", "separate_reactants": {"about": "The zero of every level is the cluster alone at 1 mol/L, and the etchant together with its waters at 18.4 mol/L, which is pure water's 55.3 shared among such clusters, each in the continuum.", "cluster": {"centre": "Si2", "centre's_charge": 1.08, "centre's_neighbours": [{"atoms": "Si2–Si5", "group": "SiH₃, which leaves", "length_ang": 2.353, "bond_order": 0.93, "charge": 0.33}, {"atoms": "Si2–O1", "group": "OH", "length_ang": 1.664, "bond_order": 0.75, "charge": -0.91, "hydrogen_bonds_accepted": 0, "angle_from_the_leaving_atom": 111}, {"atoms": "Si2–O3", "group": "OH", "length_ang": 1.664, "bond_order": 0.75, "charge": -0.91, "hydrogen_bonds_accepted": 0, "angle_from_the_leaving_atom": 104}, {"atoms": "Si2–Si4", "group": "SiH₃", "length_ang": 2.353, "bond_order": 0.93, "charge": 0.33, "angle_from_the_leaving_atom": 115}], "highest_filled_eV": -9.265, "lowest_empty_eV": 0.773}, "etchant_with_its_waters": {"molecules": "3 H₂O", "highest_filled_eV": -11.383}}, "mechanism": "direct: no adduct of the new group was found to lie on the path", "lowest_path_found": [{"point": "the reactants' complex", "molecules": "Si₃H₈O₂ + 3 H₂O", "free_energy_at_25_C_kJ_per_mol": {"ωB97M-V": 10.1, "PBE0-D3(BJ)": 4.5, "r²SCAN-D4": 3.0, "LC-ωPBE-D3(BJ)": 11.6, "CCSD(T)": 11.8, "ωB97M-V in C-PCM": 10.1}, "energy_without_thermal_terms_by_ωB97M-V_kJ_per_mol": -42.9, "centre": "Si2", "centre's_charge": 1.08, "centre's_neighbours": [{"atoms": "Si2–Si5", "group": "SiH₃, which leaves", "length_ang": 2.35, "bond_order": 0.95, "charge": 0.34}, {"atoms": "Si2–O1", "group": "OH", "length_ang": 1.654, "bond_order": 0.77, "charge": -0.94, "hydrogen_bonds_accepted": 0, "angle_from_the_leaving_atom": 106}, {"atoms": "Si2–O3", "group": "OH", "length_ang": 1.654, "bond_order": 0.77, "charge": -0.94, "hydrogen_bonds_accepted": 0, "angle_from_the_leaving_atom": 106}, {"atoms": "Si2–Si4", "group": "SiH₃", "length_ang": 2.363, "bond_order": 0.91, "charge": 0.28, "angle_from_the_leaving_atom": 113}]}, {"point": "saddle 1", "what": "Between the two ends of its descents, Si2–O8 forms and Si2–Si5 breaks.", "unstable_mode_per_cm": "56i", "that_mode_mostly_changes": ["Si2–Si5"], "free_energy_at_25_C_kJ_per_mol": {"ωB97M-V": 96.1, "PBE0-D3(BJ)": 96.1, "r²SCAN-D4": 89.1, "LC-ωPBE-D3(BJ)": 111.3, "CCSD(T)": 112.0, "ωB97M-V in C-PCM": 102.8}, "energy_without_thermal_terms_by_ωB97M-V_kJ_per_mol": 55.3, "centre": "Si2", "centre's_charge": 1.51, "centre's_neighbours": [{"atoms": "Si2–Si5", "group": "SiH₃, which leaves", "length_ang": 3.541, "bond_order": 0.1, "charge": -0.29}, {"atoms": "Si2–O1", "group": "OH", "length_ang": 1.639, "bond_order": 0.77, "charge": -0.92, "hydrogen_bonds_accepted": 0, "angle_from_the_leaving_atom": 69}, {"atoms": "Si2–O3", "group": "OH", "length_ang": 1.646, "bond_order": 0.75, "charge": -0.91, "hydrogen_bonds_accepted": 0, "angle_from_the_leaving_atom": 87}, {"atoms": "Si2–Si4", "group": "SiH₃", "length_ang": 2.334, "bond_order": 0.91, "charge": 0.3, "angle_from_the_leaving_atom": 75}, {"atoms": "Si2–O8", "group": "OH₂", "length_ang": 1.709, "bond_order": 0.59, "charge": -0.74, "hydrogen_bonds_accepted": 0, "angle_from_the_leaving_atom": 168}]}, {"point": "intermediate 1", "what": "an intermediate with the bond broken and a new group on the centre", "molecules": "Si₂H₇O₃⁺ + SiH₃⁻ + 2 H₂O", "free_energy_at_25_C_kJ_per_mol": {"ωB97M-V": 86.3, "PBE0-D3(BJ)": 83.1, "r²SCAN-D4": 75.2, "LC-ωPBE-D3(BJ)": 100.8, "CCSD(T)": 101.8, "ωB97M-V in C-PCM": 92.2}, "energy_without_thermal_terms_by_ωB97M-V_kJ_per_mol": 49.6, "centre": "Si2", "centre's_charge": 1.54, "centre's_neighbours": [{"atoms": "Si2–Si5", "group": "SiH₃, which leaves", "length_ang": 4.093, "bond_order": 0, "charge": -0.24}, {"atoms": "Si2–O1", "group": "OH", "length_ang": 1.62, "bond_order": 0.82, "charge": -0.94, "hydrogen_bonds_accepted": 0, "angle_from_the_leaving_atom": 47}, {"atoms": "Si2–O3", "group": "OH", "length_ang": 1.634, "bond_order": 0.8, "charge": -0.9, "hydrogen_bonds_accepted": 0, "angle_from_the_leaving_atom": 158}, {"atoms": "Si2–Si4", "group": "SiH₃", "length_ang": 2.337, "bond_order": 0.92, "charge": 0.32, "angle_from_the_leaving_atom": 81}, {"atoms": "Si2–O7", "group": "OH₂", "length_ang": 1.719, "bond_order": 0.56, "charge": -0.76, "hydrogen_bonds_accepted": 0, "angle_from_the_leaving_atom": 89}]}, {"point": "saddle 2", "what": "Between the two ends of its descents, H9 moves from O1 to Si5.", "unstable_mode_per_cm": "942i", "that_mode_mostly_changes": ["Si5–H9", "O1–H9"], "free_energy_at_25_C_kJ_per_mol": {"ωB97M-V": 90.3, "PBE0-D3(BJ)": 84.9, "r²SCAN-D4": 73.1, "LC-ωPBE-D3(BJ)": 102.2, "CCSD(T)": 105.4, "ωB97M-V in C-PCM": 97.7}, "energy_without_thermal_terms_by_ωB97M-V_kJ_per_mol": 58.2, "centre": "Si2", "centre's_charge": 1.54, "centre's_neighbours": [{"atoms": "Si2–Si5", "group": "SiH₃, which leaves", "length_ang": 4.064, "bond_order": 0, "charge": -0.07}, {"atoms": "Si2–O1", "group": "OH", "length_ang": 1.601, "bond_order": 0.9, "charge": -0.99, "hydrogen_bonds_accepted": 0, "angle_from_the_leaving_atom": 42}, {"atoms": "Si2–O3", "group": "OH", "length_ang": 1.641, "bond_order": 0.79, "charge": -0.9, "hydrogen_bonds_accepted": 0, "angle_from_the_leaving_atom": 157}, {"atoms": "Si2–Si4", "group": "SiH₃", "length_ang": 2.338, "bond_order": 0.91, "charge": 0.3, "angle_from_the_leaving_atom": 84}, {"atoms": "Si2–O7", "group": "OH₂", "length_ang": 1.736, "bond_order": 0.53, "charge": -0.75, "hydrogen_bonds_accepted": 0, "angle_from_the_leaving_atom": 91}], "other_changing_bonds": [{"atoms": "O1–H9", "length_ang": 1.17, "bond_order": 0.45}, {"atoms": "Si5–H9", "length_ang": 1.911, "bond_order": 0.46}]}, {"point": "the products' complex", "molecules": "Si₂H₆O₃ + SiH₄ + 2 H₂O", "free_energy_at_25_C_kJ_per_mol": {"ωB97M-V": -98.4, "PBE0-D3(BJ)": -79.5, "r²SCAN-D4": -95.5, "LC-ωPBE-D3(BJ)": -84.0, "CCSD(T)": -91.5, "ωB97M-V in C-PCM": -98.3}, "energy_without_thermal_terms_by_ωB97M-V_kJ_per_mol": -144.7, "centre": "Si2", "centre's_charge": 1.55, "centre's_neighbours": [{"atoms": "Si2–Si5", "group": "SiH₄, which leaves", "length_ang": 4.095, "bond_order": 0, "charge": 0.57}, {"atoms": "Si2–O1", "group": "OH", "length_ang": 1.648, "bond_order": 0.76, "charge": -0.91, "hydrogen_bonds_accepted": 0}, {"atoms": "Si2–O3", "group": "OH", "length_ang": 1.641, "bond_order": 0.75, "charge": -0.93, "hydrogen_bonds_accepted": 0}, {"atoms": "Si2–Si4", "group": "SiH₃", "length_ang": 2.342, "bond_order": 0.89, "charge": 0.29}, {"atoms": "Si2–O7", "group": "OH", "length_ang": 1.644, "bond_order": 0.75, "charge": -0.94, "hydrogen_bonds_accepted": 0}]}], "barrier": {"at_25_C_kJ_per_mol": {"ωB97M-V": 96.1, "PBE0-D3(BJ)": 96.1, "r²SCAN-D4": 89.1, "LC-ωPBE-D3(BJ)": 111.3, "CCSD(T)": 112.0, "ωB97M-V in C-PCM": 102.8}, "range_over_the_methods_kJ_per_mol": 22.9, "that_range_as_percent_of_ωB97M-V's_barrier": 24, "by_ωB97M-V_it_runs": "from the separate reactants to saddle 1", "its_parts_by_ωB97M-V_kJ_per_mol": {"energy_in_a_vacuum": 122.9, "the_continuum": -67.6, "zero_point_energy": -1.1, "thermal_enthalpy": -1.8, "minus_T_times_entropy": 43.7}, "the_same_rise_by_the_structures'_B3LYP-D4_kJ_per_mol": 109.0}, "rates": [{"celsius": 25, "barrier_by_ωB97M-V_kJ_per_mol": 96.1, "log10_of_the_rate_per_second_in_pure_water": {"ωB97M-V": -4.0, "PBE0-D3(BJ)": -4.0, "r²SCAN-D4": -2.8, "LC-ωPBE-D3(BJ)": -6.7, "CCSD(T)": -6.8, "ωB97M-V in C-PCM": -5.2}}, {"celsius": 80, "barrier_by_ωB97M-V_kJ_per_mol": 104.7, "log10_of_the_rate_per_second_in_pure_water": {"ωB97M-V": -2.6, "PBE0-D3(BJ)": -2.6, "r²SCAN-D4": -1.6, "LC-ωPBE-D3(BJ)": -4.9, "CCSD(T)": -5.0, "ωB97M-V in C-PCM": -3.6}}, {"celsius": 160, "barrier_by_ωB97M-V_kJ_per_mol": 117.5, "log10_of_the_rate_per_second_in_pure_water": {"ωB97M-V": -1.2, "PBE0-D3(BJ)": -1.2, "r²SCAN-D4": -0.4, "LC-ωPBE-D3(BJ)": -3.0, "CCSD(T)": -3.1, "ωB97M-V in C-PCM": -2.0}}], "another_path": {"mechanism": "direct: no adduct of the new group was found to lie on the path", "points": ["the reactants' complex", {"point": "saddle 3", "what": "Between the two ends of its descents, Si2–O8 forms, Si2–Si5 breaks, H9 moves from O1 to Si5, H18 moves from O6 to O1, H19 moves from O7 to O6 and H21 moves from O8 to O7.", "unstable_mode_per_cm": "47i", "that_mode_mostly_changes": ["Si2–Si5"], "free_energy_at_25_C_kJ_per_mol": {"ωB97M-V": 99.5, "PBE0-D3(BJ)": 96.5, "r²SCAN-D4": 90.2, "LC-ωPBE-D3(BJ)": 115.4, "CCSD(T)": 116.1, "ωB97M-V in C-PCM": 108.2}, "energy_without_thermal_terms_by_ωB97M-V_kJ_per_mol": 42.8, "centre": "Si2", "centre's_charge": 1.45, "centre's_neighbours": [{"atoms": "Si2–Si5", "group": "SiH₃, which leaves", "length_ang": 3.274, "bond_order": 0.22, "charge": -0.24}, {"atoms": "Si2–O1", "group": "OH", "length_ang": 1.674, "bond_order": 0.69, "charge": -0.87, "hydrogen_bonds_accepted": 1, "angle_from_the_leaving_atom": 80}, {"atoms": "Si2–O3", "group": "OH", "length_ang": 1.655, "bond_order": 0.74, "charge": -0.9, "hydrogen_bonds_accepted": 0, "angle_from_the_leaving_atom": 81}, {"atoms": "Si2–Si4", "group": "SiH₃", "length_ang": 2.328, "bond_order": 0.92, "charge": 0.31, "angle_from_the_leaving_atom": 76}, {"atoms": "Si2–O8", "group": "OH", "length_ang": 1.703, "bond_order": 0.64, "charge": -0.85, "hydrogen_bonds_accepted": 1, "angle_from_the_leaving_atom": 176}], "other_changing_bonds": [{"atoms": "O6–H19", "length_ang": 1.425, "bond_order": 0.25}, {"atoms": "O7–H19", "length_ang": 1.068, "bond_order": 0.58}, {"atoms": "O7–H21", "length_ang": 1.034, "bond_order": 0.64}, {"atoms": "O8–H21", "length_ang": 1.523, "bond_order": 0.19}]}, "the products' complex"], "barrier_at_25_C_kJ_per_mol": {"ωB97M-V": 99.5, "PBE0-D3(BJ)": 96.5, "r²SCAN-D4": 90.2, "LC-ωPBE-D3(BJ)": 115.4, "CCSD(T)": 116.1, "ωB97M-V in C-PCM": 108.2}}, "net_reaction": {"about": "That bond's reaction with the neutral reagent, between separate molecules in the continuum with no explicit water, each at 1 mol/L but for water, which is pure. Against eight measured equilibria, ωB97M-V's net reactions are 28 kJ/mol (109%) too favourable for the four in which HF replaces a borate's OH, and 6 (47%) off on average for the rest.", "smiles": "O + O[Si](O)([SiH3])[SiH3] >> O[Si](O)(O)[SiH3] + [SiH4]", "free_energy_at_25_C_kJ_per_mol": {"ωB97M-V": -127.6, "PBE0-D3(BJ)": -106.6, "r²SCAN-D4": -122.2, "LC-ωPBE-D3(BJ)": -113.1, "CCSD(T)": -122.5, "ωB97M-V in C-PCM": -131.7}, "energy_without_thermal_terms_by_ωB97M-V_kJ_per_mol": -112.7}, "other_saddles_or_held_points": {"about": "These are the structures' own B3LYP-D4 energies, with no thermal terms, above the reactants' complex. None is on the paths above.", "list": [{"between": ["the reactants' complex", "an adduct"], "is_a_saddle": true, "energy_kJ_per_mol": 92.3, "changing_bonds_ang": ["Si–O 1.84", "O–H 1.53", "O–H 1.03", "O–H 1.28", "O–H 1.15"]}, {"between": ["an intermediate with the bond broken and a new group on the centre", "an adduct"], "is_a_saddle": true, "energy_kJ_per_mol": 104.3, "changing_bonds_ang": ["Si–Si 3.06"]}, {"between": ["the products' complex", "an adduct"], "is_a_saddle": true, "energy_kJ_per_mol": 105.0, "changing_bonds_ang": ["O–H 1.53", "Si–Si 3.01", "O–H 1.03"]}]}, "starts_in_the_search": 8713, "series": ["Si–SiH₃, with OH or SiH₃ on the centre, in which what changes is the number of SiH₃ groups on the centre", "Si(SiH₃)–SiH₃, with H or OH on the centre, in which what changes is the number of OH groups on the centre", "Si(SiH₃)–SiH₃, with OH or F on the centre, in which what changes is the number of F groups on the centre", "M(OH)₂ with two M′H₃ groups, one of which leaves, in which what changes is the elements M and M′", "Si(SiH₃)(OH)₂–SiH₃ with each etchant"], "structures_ang": {"the separate cluster": ["O -1.272 -1.494 0.429", "Si -0.250 -0.180 0.429", "O -0.117 0.490 1.946", "Si -1.259 1.321 -1.077", "Si 1.951 -0.820 -0.104", "H -1.014 -2.288 0.924", "H -0.899 0.903 2.347", "H -2.605 1.724 -0.587", "H -0.422 2.542 -1.217", "H -1.409 0.693 -2.417", "H 2.867 0.349 -0.034", "H 1.998 -1.378 -1.482", "H 2.433 -1.861 0.844"], "the reactants' complex": ["O 1.498 1.016 -0.894", "Si -0.125 0.837 -1.156", "O -0.498 -0.614 -1.857", "Si -1.292 1.062 0.887", "Si -0.716 2.480 -2.729", "O 0.846 -2.212 1.994", "O 2.533 -0.121 1.304", "O -0.654 -2.773 -0.271", "H 1.892 0.600 -0.079", "H -0.561 -1.420 -1.273", "H -0.999 2.382 1.512", "H -2.761 0.985 0.657", "H -0.928 0.003 1.867", "H -2.168 2.405 -3.047", "H 0.047 2.306 -3.996", "H -0.431 3.842 -2.200", "H 0.246 -1.906 2.694", "H 1.301 -2.982 2.372", "H 1.950 -0.863 1.589", "H 2.530 0.501 2.049", "H -1.566 -2.924 0.023", "H -0.144 -2.604 0.555"], "saddle 1": ["O 0.584 -1.317 -1.040", "Si -0.152 -0.068 -0.274", "O -1.514 0.507 -0.996", "Si -0.350 -0.218 2.047", "Si -1.920 -3.084 0.290", "O 3.023 0.957 -2.019", "O 0.727 3.541 0.162", "O 0.957 1.177 -0.646", "H 0.055 -2.130 -0.799", "H -2.349 0.043 -0.823", "H 0.019 1.087 2.669", "H -1.747 -0.534 2.433", "H 0.566 -1.262 2.569", "H -2.337 -4.363 -0.430", "H -1.994 -3.621 1.714", "H -3.282 -2.396 0.268", "H 3.664 0.354 -1.605", "H 2.834 0.569 -2.890", "H 0.597 3.567 1.125", "H -0.057 3.977 -0.212", "H 1.828 1.052 -1.232", "H 0.847 2.161 -0.310"], "intermediate 1": ["O -1.565 1.107 -0.800", "Si -0.073 0.663 -1.250", "O 0.148 0.782 -2.864", "Si 1.691 1.749 -0.168", "Si -1.806 1.286 2.406", "O -1.080 -2.009 1.098", "O 0.021 -1.015 -0.890", "O 2.001 -2.418 -1.553", "H -1.719 1.238 0.217", "H -0.513 0.428 -3.481", "H 1.521 3.221 -0.265", "H 1.694 1.347 1.261", "H 2.984 1.361 -0.788", "H -3.065 1.500 3.235", "H -1.450 -0.093 2.986", "H -0.841 2.086 3.269", "H -1.956 -2.367 0.875", "H -1.251 -1.301 1.758", "H -0.472 -1.443 -0.041", "H 0.845 -1.591 -1.175", "H 2.046 -2.550 -2.515", "H 2.838 -1.982 -1.317"], "saddle 2": ["O -1.537 1.130 -0.667", "Si -0.100 0.686 -1.215", "O 0.096 0.811 -2.840", "Si 1.756 1.687 -0.207", "Si -1.880 1.274 2.390", "O -1.028 -2.059 1.131", "O 0.011 -1.018 -0.902", "O 2.042 -2.347 -1.599", "H -1.693 1.231 0.488", "H -0.599 0.489 -3.437", "H 1.768 3.150 -0.464", "H 1.686 1.456 1.259", "H 3.017 1.094 -0.727", "H -3.210 1.543 3.060", "H -1.554 -0.070 3.034", "H -0.971 2.160 3.213", "H -1.884 -2.473 0.926", "H -1.232 -1.366 1.792", "H -0.442 -1.451 -0.057", "H 0.845 -1.565 -1.199", "H 2.054 -2.515 -2.556", "H 2.857 -1.848 -1.421"], "the products' complex": ["O -0.009 0.218 -2.840", "Si -0.514 -0.323 -1.368", "O 0.766 -1.009 -0.605", "Si -2.208 -1.883 -1.797", "Si 2.690 1.727 0.146", "O -1.035 0.920 2.217", "O -1.096 0.961 -0.523", "O 0.553 -1.348 2.054", "H 0.698 0.883 -2.866", "H 0.041 -2.137 2.292", "H -1.710 -3.018 -2.621", "H -2.713 -2.436 -0.510", "H -3.356 -1.260 -2.511", "H 1.609 1.701 1.158", "H 3.491 0.482 0.226", "H 3.577 2.888 0.417", "H -1.099 0.948 0.465", "H -0.571 1.689 2.585", "H 2.113 1.871 -1.212", "H -0.042 -0.587 2.247", "H -1.893 0.897 2.672", "H 0.707 -1.184 0.374"], "saddle 3": ["O 0.919 -0.615 0.283", "Si -0.528 -0.034 -0.328", "O -0.909 1.495 0.180", "Si -1.046 -0.653 -2.511", "Si 1.564 1.671 -2.181", "O 1.240 -0.761 2.985", "O -1.231 -0.759 3.227", "O -1.615 -0.839 0.708", "H 1.679 -0.255 -0.210", "H -0.380 2.191 -0.241", "H -2.207 -1.598 -2.572", "H 0.111 -1.337 -3.141", "H -1.416 0.545 -3.306", "H 1.300 3.165 -2.018", "H 1.574 1.621 -3.700", "H 3.072 1.707 -1.955", "H 1.648 -1.602 3.249", "H 1.261 -0.744 1.993", "H -0.163 -0.761 3.233", "H -1.544 0.082 3.606", "H -1.477 -0.769 2.223", "H -1.851 -1.751 0.475"]}, "run_times": ["search by a learned potential (OrbMol-v2) plus a model of solvation, 4 runs (9 to 22 atoms): 25 to 967 s each on 16 vCPUs (AMD EPYC, Intel Xeon).", "convergence of saddles, with the descents to their ends, by B3LYP-D4 in C-PCM water, in PySCF, 7 runs (22 atoms): 262 to 1,948 s each on 8 vCPUs (AMD EPYC).", "relaxation of the lowest candidates by B3LYP-D4 in C-PCM water, in PySCF, 4 runs (22 atoms): 45 to 324 s each on 8 vCPUs (AMD EPYC, Intel Xeon).", "vibrations by B3LYP-D4 in C-PCM water, in PySCF, 6 runs (22 atoms): 368 to 518 s each on 16 vCPUs (AMD EPYC, Intel Xeon).", "def2-TZVPD single points in PySCF, in four functionals in SMD water, and in ωB97M-V also in C-PCM and a vacuum, 13 runs (3 to 22 atoms): 18 to 565 s each on 4 vCPUs (AMD EPYC, Intel Xeon).", "relaxation of the lowest candidates by B3LYP-D4 in C-PCM water, in PySCF, 5 runs (3 to 13 atoms): 15 to 99 s each on 4 vCPUs (AMD EPYC).", "vibrations by B3LYP-D4 in C-PCM water, in PySCF, 5 runs (3 to 13 atoms): 7 to 368 s each on 4 vCPUs (AMD EPYC, Intel Xeon).", "search by a learned potential (OrbMol-v2) plus a model of solvation, 2 runs (3 to 5 atoms): 10 to 16 s each on 4 vCPUs (AMD EPYC)."]}